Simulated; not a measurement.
{"formula": "Cr3Rh7", "space_group": "C2/m", "property": "relaxed structure and formation energy", "method": {"name": "r²SCAN", "program": "dft", "known_error": "On magnetic metals in our tests, it missed measured formation enthalpies by 0.08 eV per atom and volumes by 2% on average. Its competing phases and elements may have used any of our builds. Put on one zero, their energies agreed within 0.13 meV per atom in nine of ten, but about one magnetic run in fifty ended in another state."}, "notes": ["A learned potential took the relaxation's first steps, and DFT finished it. No distortion of lower symmetry was looked for, except any that an order of spins or orbitals brings, so the crystal may be unstable against one.", "The hull is built from a list of measured and predicted phases of these elements, in the same method. Most of those were relaxed by a learned potential and then loosely by DFT, which in a few left the potential's cell as it was.", "In our tests the cohesive energies of 22 transition metals missed by 0.4 eV per atom on average, and a compound carries its elements' errors in proportion.", "The states at the Fermi level are averaged over about 0.1 eV.", "A label such as Cr1 counts that element's sites, in the structure's order.", "The formation energy is relative to antiferromagnetic bcc Cr and fcc Rh.", "Our list of phases has no other structure of this formula, so none was compared.", "r²SCAN puts the magnetic metals Cr, Fe and Co too low in energy beside many of their compounds, so one that has been made can seem unstable, most of all where that element is among its competing phases. In our tests, the formation energies of CoSb, Co₂P, Zr₂Co, HfCo₂, FeGe, FeSi and Cr₃Si lay about 0.1 to 0.2 eV per atom above measured ones, but those of Pt's alloys with Cr or Fe (CrPt₃, FePt, FePt₃ and Fe₃Pt) lay about as far below.", "r²SCAN can give a metal moments that are too large, or that the real one lacks, and can choose the wrong order."], "structure": {"cell": {"a": 13.682, "b": 3.795, "c": 5.342, "beta": 101.89}, "sites": [["Cr", "2a", 0, 0, 0], ["Cr", "4i", 0.1964, 0, 0.6047], ["Rh", "2c", 0, 0, 0.5], ["Rh", "4i", 0.2021, 0, 0.1069], ["Rh", "4i", 0.3976, 0, 0.6958], ["Rh", "4i", 0.4012, 0, 0.1977]], "relaxed_in": "r²SCAN", "before_relaxation": {"source": "a calculated one from the Alexandria database", "space_group": "C2/m", "cell": {"a": 13.74, "b": 3.808, "c": 5.357, "beta": 102.35}, "sites": [["Cr", "2a", 0, 0, 0], ["Cr", "4i", 0.1962, 0, 0.6096], ["Rh", "2c", 0, 0, 0.5], ["Rh", "4i", 0.2028, 0, 0.1141], ["Rh", "4i", 0.3954, 0, 0.6891], ["Rh", "4i", 0.4007, 0, 0.1955]]}}, "values": {"formation_energy_eV_per_atom": -0.143, "energy_above_hull_meV_per_atom": 11, "cohesive_energy_eV_per_atom": 5.0, "band_gap_eV": 0.0, "states_at_fermi_level_per_eV_per_atom": 0.9, "unenhanced_sommerfeld_coefficient_mJ_per_K2_per_mol_of_atoms": 2.11, "density_g_per_cm3": 10.72, "volume_Å3_per_atom": 13.57, "magnetic_order": "antiferromagnetic", "kind_of_order_is_decided_in_this_method": true, "net_moment_μB_per_formula_unit": 0.0, "dimensions_of_bonding": 3, "is_polar": false, "nearest_neighbours_Å": {"Cr–Rh": 2.63}, "neighbours": {"Cr1": "12 Rh (6 at 2.67, 4 at 2.70 and 2 at 2.71 Å) [cuboctahedron]", "Cr2": "10 Rh at 2.63 to 2.69 Å and 2 Cr at 2.77 Å [cuboctahedron]", "Rh1": "4 Cr (2 at 2.63 and 2 at 2.67 Å) and 8 Rh (4 at 2.67 and 4 at 2.69 Å) [cuboctahedron]", "Rh2": "5 Cr at 2.65 to 2.71 Å and 7 Rh at 2.67 to 2.70 Å [cuboctahedron]", "Rh3": "5 Cr (2 at 2.64, 1 at 2.69 and 2 at 2.70 Å) and 7 Rh (2 at 2.67, 2 at 2.68 and 3 at 2.69 Å) [cuboctahedron]", "Rh4": "4 Cr (2 at 2.66 and 2 at 2.67 Å) and 8 Rh (5 at 2.67, 1 at 2.69 and 2 at 2.70 Å) [cuboctahedron]"}, "lowest_mixture_of_other_formulas": [{"formula": "CrRh3", "space_group": "Pm-3m", "share_of_atoms": 0.8, "formation_energy_eV_per_atom": -0.155, "structure_is_from": "the Materials Project"}, {"formula": "CrRh", "space_group": "P4/mmm", "share_of_atoms": 0.2, "formation_energy_eV_per_atom": -0.15, "structure_is_by_analogy": true}], "energy_above_that_mixture_meV_per_atom": 11}, "notes_on_the_results": {"notes": ["The relaxed crystal is itself among the listed phases, one from Alexandria."]}, "run_times": {"relaxation_and_ground_state": ["The learned potential PET-OMat, first guess at the structure, which DFT may not use (10 atoms): 9 s on 4 vCPUs (AMD EPYC).", "r²SCAN single point, 2 runs (10 atoms, spin-polarised): 44 s (72 k-points) and 56 s (240 k-points, light settings) on 4 vCPUs.", "r²SCAN relaxation (10 atoms, 280 k-points, spin-polarised, 5 steps): 4 s on one H100 GPU.", "r²SCAN relaxation (10 atoms, 675 k-points, spin-polarised, 4 steps): 36 s on 16 vCPUs (AMD EPYC).", "r²SCAN single point, 12 runs (light settings): from 16 s (10 atoms, 240 k-points) to 2.2 min (20 atoms, 144 k-points, spin-polarised) on 4 vCPUs, summing to 8.7 min.", "r²SCAN single point, 4 runs (spin-polarised): from 5 s (10 atoms, 240 k-points, light settings) to 32 s (20 atoms, 336 k-points) on 16 vCPUs, summing to 79 s.", "r²SCAN single point (20 atoms, 120 k-points, spin-polarised, light settings): 3 s on one H100 GPU.", "r²SCAN single point (10 atoms, 675 k-points, spin-polarised): 65 s on 4 vCPUs (Intel Xeon 6975P-C).", "r²SCAN relaxation, 2 runs (20 atoms, spin-polarised, 5 steps): 4 s (140 k-points) and 5 s (160 k-points) on one H100 GPU.", "r²SCAN single point with band energies (20 atoms, 336 k-points, bands at 258 k-points, spin-polarised): 88 s on 16 vCPUs (AMD EPYC).", "Together these used 1.7 vCPU-hours and 16 s of an H100."]}}